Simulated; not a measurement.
{"series": "Ions by the loss of X from Cr(O)X3, in the gas", "what_changes": "the ligand X", "about": "These values are gathered from the members' own records, and the series may have further members that aren't given here. A pair of members is compared in the methods that have both. The methods disagree on it if two put it in opposite orders, each by more than any stated margin, and it's otherwise too close to tell if one is within that margin. Signs are counted likewise. A percentage is null where the mean size is within the margin. Agreement between methods doesn't show that they're right.", "quantities": [{"quantity": "the threshold at 0 K of dissociative attachment, with the electron on what is lost, in eV", "methods_and_checks": ["A threshold is the least energy that an electron has to bring for the parts at rest, with no barrier or resonance calculated, and a negative one means that the step gives out energy. Single points in PySCF, in a triple-zeta basis with diffuse functions (quadruple zeta for CCSD(T)), on ωB97X-D3(BJ) structures, with a shared spin–orbit shift and, unless the value is vertical, zero-point energy. A member may never have been made. Each ion has the lowest form that any start reached. Other isomers weren't searched for, and may lie lower. Thresholds of attachment aren't checked against measurements."], "members": [{"member": "e⁻ + CrOF3 → CrOF2 + F⁻ (X = F)", "note": "In the reference determinant of B2GP-PLYP-D3(BJ), CrOF3 is a mixture of spins (⟨S²⟩ is 1.35, against 0.75 for a pure doublet), which makes B2GP-PLYP-D3(BJ) less sure. In the reference determinant of B2GP-PLYP-D3(BJ), CrOF2 is a mixture of spins (⟨S²⟩ is 2.41, against 2.00 for a pure triplet), which makes B2GP-PLYP-D3(BJ) less sure.", "ωB97M-V": 0.07, "PBE0-D3(BJ)": 0.2, "r²SCAN-D4": 0.81, "B2GP-PLYP-D3(BJ)": -0.43, "CCSD(T)": 0.32}, {"member": "e⁻ + CrOCl3 → CrOCl2 + Cl⁻ (X = Cl)", "note": "ωB97M-V is 0.43 eV from CCSD(T) for this value, so the main value is unsure. CCSD(T) is unsure, since its triples move it by 0.83 eV for this value. Its own record has more doubts.", "ωB97M-V": -1.6, "PBE0-D3(BJ)": -1.37, "r²SCAN-D4": -0.84, "B2GP-PLYP-D3(BJ)": -1.63, "CCSD(T)": -1.17}, {"member": "e⁻ + CrOBr3 → CrOBr2 + Br⁻ (X = Br)", "note": "ωB97M-V is 0.45 eV from CCSD(T) for this value, so the main value is unsure. CCSD(T) is unsure, since its triples move it by 0.87 eV for this value. Its own record has more doubts.", "ωB97M-V": -1.89, "PBE0-D3(BJ)": -1.63, "r²SCAN-D4": -1.12, "B2GP-PLYP-D3(BJ)": -1.73, "CCSD(T)": -1.44}], "agreement": {"margin": 0.05, "all methods": {"on_each_member's_sign": {"agree": 2, "disagree": 1}, "on_each_pair's_order": {"agree": 3, "disagree": 0}}, "PBE0-D3(BJ) against ωB97M-V": {"on_each_member's_sign": {"agree": 3, "disagree": 0}, "on_each_pair's_order": {"agree": 3, "disagree": 0}, "mean_difference": 0.207, "mean_absolute_difference_as_percent_of_the_mean_size": 17.4, "mean_absolute_difference_in_changes_between_members_as_percent_of_their_mean_size": 6.6}, "r²SCAN-D4 against ωB97M-V": {"on_each_member's_sign": {"agree": 3, "disagree": 0}, "on_each_pair's_order": {"agree": 3, "disagree": 0}, "mean_difference": 0.757, "mean_absolute_difference_as_percent_of_the_mean_size": 63.8, "mean_absolute_difference_in_changes_between_members_as_percent_of_their_mean_size": 1.5}, "B2GP-PLYP-D3(BJ) against ωB97M-V": {"on_each_member's_sign": {"agree": 2, "disagree": 1}, "on_each_pair's_order": {"agree": 3, "disagree": 0}, "mean_difference": -0.123, "mean_absolute_difference_as_percent_of_the_mean_size": 19.4, "mean_absolute_difference_in_changes_between_members_as_percent_of_their_mean_size": 33.7}, "CCSD(T) against ωB97M-V": {"on_each_member's_sign": {"agree": 3, "disagree": 0}, "on_each_pair's_order": {"agree": 3, "disagree": 0}, "mean_difference": 0.377, "mean_absolute_difference_as_percent_of_the_mean_size": 31.7, "mean_absolute_difference_in_changes_between_members_as_percent_of_their_mean_size": 10.2}}}, {"quantity": "the threshold at 0 K of dissociative ionisation, in eV", "methods_and_checks": ["A threshold is the least energy that an electron has to bring for the parts at rest, with no barrier or resonance calculated, and a negative one means that the step gives out energy. Single points in PySCF, in a triple-zeta basis with diffuse functions (quadruple zeta for CCSD(T)), on ωB97X-D3(BJ) structures, with a shared spin–orbit shift and, unless the value is vertical, zero-point energy. A member may never have been made. Each ion has the lowest form that any start reached. Other isomers weren't searched for, and may lie lower. The check that follows covers only the members that are marked as within it. On 16 measured thresholds of dissociative ionisation (of halomethanes, three hydrides and three carbonyls), ωB97M-V is off by a mean of 0.25 eV (2.1%), which passes the limit of 3% that was set beforehand, as do its trends."], "members": [{"member": "e⁻ + CrOF3 → CrOF2⁺ + F + 2 e⁻ (X = F)", "note": "The double hybrid lies 1.48 eV outside the other functionals' range for this value. Either side may be wrong, as where one determinant describes a species badly. In the reference determinant of B2GP-PLYP-D3(BJ), CrOF3 is a mixture of spins (⟨S²⟩ is 1.35, against 0.75 for a pure doublet), which makes B2GP-PLYP-D3(BJ) less sure. Its own record has more doubts.", "ωB97M-V": 14.76, "PBE0-D3(BJ)": 14.71, "r²SCAN-D4": 14.84, "B2GP-PLYP-D3(BJ)": 13.23, "CCSD(T)": 14.86}, {"member": "e⁻ + CrOCl3 → CrOCl2⁺ + Cl + 2 e⁻ (X = Cl)", "note": "In the reference determinant of B2GP-PLYP-D3(BJ), CrOCl3 is a mixture of spins (⟨S²⟩ is 1.31, against 0.75 for a pure doublet), which makes B2GP-PLYP-D3(BJ) less sure. In the reference determinant of CCSD(T), CrOCl2⁺ is a mixture of spins (⟨S²⟩ is 1.06, against 0.75 for a pure doublet), which makes CCSD(T) and B2GP-PLYP-D3(BJ) less sure.", "ωB97M-V": 12.7, "PBE0-D3(BJ)": 12.71, "r²SCAN-D4": 12.77, "B2GP-PLYP-D3(BJ)": 12.66, "CCSD(T)": 12.74}, {"member": "e⁻ + CrOBr3 → CrOBr2⁺ + Br + 2 e⁻ (X = Br)", "note": "In the reference determinant of B2GP-PLYP-D3(BJ), CrOBr3 is a mixture of spins (⟨S²⟩ is 1.39, against 0.75 for a pure doublet), which makes B2GP-PLYP-D3(BJ) less sure. In ωB97M-V, CrOBr2⁺ is a mixture of spins (⟨S²⟩ is 0.98, against 0.75 for a pure doublet), and no energy is corrected for that.", "ωB97M-V": 11.69, "PBE0-D3(BJ)": 11.75, "r²SCAN-D4": 11.84, "B2GP-PLYP-D3(BJ)": 12.08, "CCSD(T)": 11.93}], "agreement": {"margin": 0.05, "all methods": {"on_each_member's_sign": {"agree": 3, "disagree": 0}, "on_each_pair's_order": {"agree": 3, "disagree": 0}}, "PBE0-D3(BJ) against ωB97M-V": {"on_each_member's_sign": {"agree": 3, "disagree": 0}, "on_each_pair's_order": {"agree": 3, "disagree": 0}, "mean_difference": 0.00667, "mean_absolute_difference_as_percent_of_the_mean_size": 0.3, "mean_absolute_difference_in_changes_between_members_as_percent_of_their_mean_size": 3.6}, "r²SCAN-D4 against ωB97M-V": {"on_each_member's_sign": {"agree": 3, "disagree": 0}, "on_each_pair's_order": {"agree": 3, "disagree": 0}, "mean_difference": 0.1, "mean_absolute_difference_as_percent_of_the_mean_size": 0.8, "mean_absolute_difference_in_changes_between_members_as_percent_of_their_mean_size": 2.6}, "B2GP-PLYP-D3(BJ) against ωB97M-V": {"on_each_member's_sign": {"agree": 3, "disagree": 0}, "on_each_pair's_order": {"agree": 3, "disagree": 0}, "mean_difference": -0.393, "mean_absolute_difference_as_percent_of_the_mean_size": 5.0, "mean_absolute_difference_in_changes_between_members_as_percent_of_their_mean_size": 62.5}, "CCSD(T) against ωB97M-V": {"on_each_member's_sign": {"agree": 3, "disagree": 0}, "on_each_pair's_order": {"agree": 3, "disagree": 0}, "mean_difference": 0.127, "mean_absolute_difference_as_percent_of_the_mean_size": 1.0, "mean_absolute_difference_in_changes_between_members_as_percent_of_their_mean_size": 6.5}}}, {"quantity": "the threshold at 0 K of dissociative attachment, with the electron on what remains, in eV", "methods_and_checks": ["A threshold is the least energy that an electron has to bring for the parts at rest, with no barrier or resonance calculated, and a negative one means that the step gives out energy. Single points in PySCF, in a triple-zeta basis with diffuse functions (quadruple zeta for CCSD(T)), on ωB97X-D3(BJ) structures, with a shared spin–orbit shift and, unless the value is vertical, zero-point energy. A member may never have been made. Each ion has the lowest form that any start reached. Other isomers weren't searched for, and may lie lower. Thresholds of attachment aren't checked against measurements."], "members": [{"member": "e⁻ + CrOF3 → CrOF2⁻ + F (X = F)", "note": "ωB97M-V is 0.50 eV from CCSD(T) for this value, so the main value is unsure. CCSD(T) is unsure, since its triples move it by 1.24 eV for this value. Its own record has more doubts.", "ωB97M-V": 0.95, "PBE0-D3(BJ)": 1.07, "r²SCAN-D4": 2.06, "B2GP-PLYP-D3(BJ)": 0.33, "CCSD(T)": 1.45}, {"member": "e⁻ + CrOCl3 → CrOCl2⁻ + Cl (X = Cl)", "note": "ωB97M-V is 0.67 eV from CCSD(T) for this value, so the main value is unsure. CCSD(T) is unsure, since its triples move it by 1.42 eV for this value. Its own record has more doubts.", "ωB97M-V": -1.08, "PBE0-D3(BJ)": -0.75, "r²SCAN-D4": 0.14, "B2GP-PLYP-D3(BJ)": -1.0, "CCSD(T)": -0.41}, {"member": "e⁻ + CrOBr3 → CrOBr2⁻ + Br (X = Br)", "note": "ωB97M-V is 0.79 eV from CCSD(T) for this value, so the main value is unsure. CCSD(T) is unsure, since its triples move it by 1.45 eV for this value. Its own record has more doubts.", "ωB97M-V": -1.85, "PBE0-D3(BJ)": -1.38, "r²SCAN-D4": -0.48, "B2GP-PLYP-D3(BJ)": -1.38, "CCSD(T)": -1.07}], "agreement": {"margin": 0.05, "all methods": {"on_each_member's_sign": {"agree": 2, "disagree": 1}, "on_each_pair's_order": {"agree": 3, "disagree": 0}}, "PBE0-D3(BJ) against ωB97M-V": {"on_each_member's_sign": {"agree": 3, "disagree": 0}, "on_each_pair's_order": {"agree": 3, "disagree": 0}, "mean_difference": 0.307, "mean_absolute_difference_as_percent_of_the_mean_size": 23.7, "mean_absolute_difference_in_changes_between_members_as_percent_of_their_mean_size": 12.5}, "r²SCAN-D4 against ωB97M-V": {"on_each_member's_sign": {"agree": 2, "disagree": 1}, "on_each_pair's_order": {"agree": 3, "disagree": 0}, "mean_difference": 1.23, "mean_absolute_difference_as_percent_of_the_mean_size": 95.4, "mean_absolute_difference_in_changes_between_members_as_percent_of_their_mean_size": 9.3}, "B2GP-PLYP-D3(BJ) against ωB97M-V": {"on_each_member's_sign": {"agree": 3, "disagree": 0}, "on_each_pair's_order": {"agree": 3, "disagree": 0}, "mean_difference": -0.0233, "mean_absolute_difference_as_percent_of_the_mean_size": 30.2, "mean_absolute_difference_in_changes_between_members_as_percent_of_their_mean_size": 38.9}, "CCSD(T) against ωB97M-V": {"on_each_member's_sign": {"agree": 3, "disagree": 0}, "on_each_pair's_order": {"agree": 3, "disagree": 0}, "mean_difference": 0.65, "mean_absolute_difference_as_percent_of_the_mean_size": 50.3, "mean_absolute_difference_in_changes_between_members_as_percent_of_their_mean_size": 10.0}}}]}